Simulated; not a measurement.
{"formula": "SrBi2Ta2O9", "space_group": "Cmc2_1", "property": "a dopant's or impurity's charge states, levels and formation energy", "of": {"defect": "Zn on Ta's site"}, "series": ["Guests on Ta's site in SrBi2Ta2O9 (Cmc2_1)", "Zn on Ta's site in different crystals"], "results": {"r²SCAN": {"method": {"name": "r²SCAN supercell at one k-point, searched from several starting structures in PBEsol, corrected for its size, and set against HSE06's band edges, with the energies of the states that are stable or nearly so from a larger supercell of 252 atoms", "program": "VASP 6.6.1 for the supercells and the alignment of the band edges, and our DFT code for the host's permittivities, gap in HSE06 and competing phases, with our own scripts for the search, the relaxations and the size correction", "known_error": "As it's run here, against 16 measured levels of s and p elements on a site (12 in Si or Ge), this method was 0.09 eV off on average, or 7% of the gap (34% at worst), where guessing mid-gap is 31% off. That passed our mark. It gave no value for 2 more. The tests of the method as it's run here weren't blind: the calculation, and our rules for which values count, were refined after results on those cases had been seen, though nothing was fitted to them. Formation energies were checked only for 8 interstitial 3d metals in Si, and were 0.43 eV (16%) from measured ones on average, and mostly too low.", "formation_energies": "They are VASP's, all raised by 0.01 eV, which is our DFT code's difference from it on single points at a charge of −3, each with its own elements. That is because VASP's PAW files here are lighter. At a charge of +2 the shifted energy still lies about 0.17 eV above our DFT code's."}, "values": {"host_band_gap_in_HSE06_eV": 3.77, "stable_charges": null, "transition_levels": [{"charges": "+2/+1", "above_valence_band_eV": 0.83, "below_conduction_band_eV": 2.94}, {"charges": "+1/0", "above_valence_band_eV": 0.91, "below_conduction_band_eV": 2.86}, {"charges": "0/-1", "above_valence_band_eV": null, "below_conduction_band_eV": null}, {"charges": "-1/-3", "above_valence_band_eV": null, "below_conduction_band_eV": null}], "formation_energy_with_fermi_level_at_valence_band_top_eV": {"+3": 1.91, "+2": 1.87, "+1": 2.7, "0": 3.6, "-1": null, "-3": 7.21}, "formation_energy_with_fermi_level_in_mid_gap_eV": 1.56, "growth_for_these_energies": {"favours_the_defect": "most", "chemical_potentials_from_elements_at_0_K_eV": {"Zn": -2.18, "Ta": -8.93}, "in_equilibrium_with": ["O₂ gas at 1000 K and 1 bar", "solid Bi₂O₃ from the Materials Project", "solid ZnO from the Materials Project", "solid Sr₂Ta₂O₇ from the Materials Project"]}, "unpaired_electrons": {"+2": 1, "+1": 0, "0": 1, "-1": 0, "-3": 0}}, "bader_charges": {"method": "Bader's partition of r²SCAN's density in our DFT code, on VASP's structures and spins, in units of e. They are usually much smaller than formal charges.", "by_the_cell's_charge": {"+2": {"guest": 1.4, "atom_that_it_replaces": 3.02, "nearest_neighbours": [{"element": "O", "count": 5, "mean_charge": -1.11, "in_the_perfect_crystal": -1.34}]}, "+1": {"guest": 1.4, "atom_that_it_replaces": 3.02, "nearest_neighbours": [{"element": "O", "count": 5, "mean_charge": -1.16, "in_the_perfect_crystal": -1.34}]}, "0": {"guest": 1.4, "atom_that_it_replaces": 3.02, "nearest_neighbours": [{"element": "O", "count": 5, "mean_charge": -1.15, "in_the_perfect_crystal": -1.34}]}, "−3": {"guest": 1.41, "atom_that_it_replaces": 3.02, "nearest_neighbours": [{"element": "O", "count": 6, "mean_charge": -1.29, "in_the_perfect_crystal": -1.32}]}}}, "second_code": {"method": "Our DFT code repeated the stable states in r²SCAN as single points on VASP's structures and spins, with its own PAW files and its own energies of the elements. It then searched each for a lower electronic state, with the spin free and the atoms held. The structures, the band edges, any change in a larger supercell and any hydrogen-like estimate are taken from the first calculation, so those aren't checked.", "levels_above_valence_band": {"(+2/+1)": {"VASP_eV": 0.83, "dft_eV": 0.94, "difference_as_percent_of_the_gap": 3.0}, "(+1/0)": {"VASP_eV": 0.91, "dft_eV": 0.92, "difference_as_percent_of_the_gap": 0.4}}, "formation_energy_from_the_elements_in_mid_gap": {"VASP_eV": 8.29, "dft_eV": 8.3, "difference_as_percent": 0.1}, "search_by_charge": {"+2": "It found no state more than 0.05 eV lower.", "+1": "It found no state more than 0.05 eV lower.", "0": "It found no state more than 0.05 eV lower.", "−3": "It found no state more than 0.05 eV lower."}}, "g0w0": {"method": "Our DFT code ran G₀W₀ from r²SCAN, without spin–orbit coupling, on the host's own cell, with a k-mesh of 5×5×2, and on the defect's closed shells, with the supercell's 112 sites and one k-point. A closed shell's quasiparticle gives the level with the atoms held, and our own code corrects that for the cell's size, taking its charge as a point. VASP's energy of the relaxation that follows is added where an electron leaves, and subtracted where one arrives. A level that takes several electrons at once is the mean of its steps. These levels weren't converged in the cell's size or checked against measurements, and a d or f level can depend strongly on the functional from which G₀W₀ starts.", "host's_gap_eV": 4.11, "levels": {"(+2/+1)": {"r²SCAN's_level_as_percent_of_HSE06's_gap": 22, "G₀W₀'s_level_above_its_valence_band_eV": 0.64, "as_percent_of_its_gap": 16, "steps": [{"from_charge": 1, "to_charge": 2, "G₀W₀'s_level_with_the_atoms_held_eV": 0.15, "r²SCAN's_relaxation_energy_eV": 0.51, "change_in_a_larger_supercell_eV": -0.02}]}, "(+1/0)": {"r²SCAN's_level_as_percent_of_HSE06's_gap": 24, "G₀W₀'s_level_above_its_valence_band_eV": 0.98, "as_percent_of_its_gap": 24, "steps": [{"from_charge": 1, "to_charge": 0, "G₀W₀'s_level_with_the_atoms_held_eV": 2.15, "r²SCAN's_relaxation_energy_eV": 1.12, "change_in_a_larger_supercell_eV": -0.04}]}}}}, "HSE06": {"method": {"name": "HSE06 supercell at one k-point, with the atoms relaxed from where r²SCAN left them after a search in PBEsol, and also from where the other hybrid did, and from its own state with a further hole, and corrected for its size, with r²SCAN's changes of energy in a larger supercell of 252 atoms", "program": "Our DFT code, after the semilocal runs in VASP 6.6.1, with our own scripts for the search, the relaxations and the size correction", "known_error": "As it's run here, against 18 measured levels of s and p elements on a site (13 in Si or Ge), this method was 0.08 eV off on average, or 9% of the gap (36% at worst), and mostly too high, where guessing mid-gap is 32% off. That passed our mark. The tests of the method as it's run here weren't blind: the calculation, and our rules for which values count, were refined after results on those cases had been seen, though nothing was fitted to them."}, "values": {"host_band_gap_eV": 3.76, "stable_charges": null, "transition_levels": [{"charges": "+2/0", "above_valence_band_eV": 0.83, "below_conduction_band_eV": 2.93}, {"charges": "0/-3", "above_valence_band_eV": null, "below_conduction_band_eV": null}]}}, "DD-RSH-CAM": {"method": {"name": "DD-RSH-CAM supercell at one k-point, with the atoms relaxed from where r²SCAN left them after a search in PBEsol, and also from where the other hybrid did, and from its own state with a further hole, and corrected for its size, with r²SCAN's changes of energy in a larger supercell of 252 atoms", "program": "Our DFT code, after the semilocal runs in VASP 6.6.1, with our own scripts for the search, the relaxations and the size correction", "known_error": "As it's run here, against 16 measured levels of s and p elements on a site (13 in Si or Ge), this method was 0.10 eV off on average, or 10% of the gap (42% at worst), and mostly too high, where guessing mid-gap is 31% off. That passed our mark. It gave no value for 2 more. The tests of the method as it's run here weren't blind: the calculation, and our rules for which values count, were refined after results on those cases had been seen, though nothing was fitted to them."}, "values": {"host_band_gap_eV": 4.43, "stable_charges": null, "transition_levels": [{"charges": "+3/+2", "above_valence_band_eV": 0.02, "below_conduction_band_eV": 4.41}, {"charges": "+2/0", "above_valence_band_eV": 1.23, "below_conduction_band_eV": 3.2}, {"charges": "0/-3", "above_valence_band_eV": null, "below_conduction_band_eV": null}]}}}, "agreement": "This defect has no settled list of stable charges in r²SCAN, HSE06 or DD-RSH-CAM, so the functionals aren't compared on those, or on whether it has donor or acceptor levels. The one level that can be compared is (+2/0): HSE06 and DD-RSH-CAM put it 22% and 28% of the way up their gaps, and differ by 6% of the gap. Levels that aren't settled in r²SCAN, HSE06 and DD-RSH-CAM are left out of this comparison, and may differ more. These results aren't independent: the hybrids start from r²SCAN's structures and spins, from each other's, or from their own with a further hole, and try no other charge, and r²SCAN takes HSE06's band edges. At a charge of +1 their spins differ, with a net moment of 0 μB in r²SCAN, 0 μB in HSE06 and 2 μB in DD-RSH-CAM.", "formation_energy_from_the_elements_in_mid_gap": {"about": "The guest comes from its element at 0 K, and any atom that it replaces returns to its own, so no compound limits their chemical potentials. The Fermi level is in the middle of HSE06's gap, and each method has its own lowest charge there. The elements have r²SCAN's structures and magnetic orders in each method, but for weak moments and moves worth under 0.05 eV, and any change that r²SCAN found in a larger supercell is added in each, unless the notes on HSE06 say otherwise. Unless it's noted otherwise, the r²SCAN and rev-vdW-DF2 values are VASP's, shifted by our DFT code's difference from it on single points in r²SCAN. The HSE06 value comes from the same code and supercells as its levels, with no dispersion forces. The rev-vdW-DF2 value comes from single points in VASP on r²SCAN's structures and spins, at each charge within 0.5 eV of the lowest in r²SCAN. HSE06's and rev-vdW-DF2's formation energies haven't been checked against measurements. HSE06's value rests on elemental Ta, and a hybrid is poorly suited to a metal with partly filled d bands.", "r²SCAN": {"program": "VASP, shifted towards our DFT code", "charge": -3, "energy_eV": 8.3}, "HSE06": {"program": "our DFT code", "charge": -3, "energy_eV": 8.26, "by_charge_with_fermi_level_at_valence_band_top_eV": {"−3": 13.89}}, "rev-vdW-DF2": {"program": "VASP, shifted towards our DFT code", "charge": -3, "energy_eV": 7.98}, "agreement": {"on_the_sign": "they agree", "spread_eV": 0.32, "spread_as_percent_of_the_mean_size": 4}}, "explaining_quantities": {"about": "These are for the first supercell, and the charges that came out stable, except those whose energy is only an estimate. Each functional relaxes from the last one's structure, and stops once it's predicted to gain under 8 meV more (16 in r²SCAN, after its first step), so distances may be a few hundredths of an Å off its own minimum, or still the last one's. One k-point can split bonds that should be equal, by as much as 6% for a soft centre in a narrow gap, and so a splitting of that size doesn't show a real distortion. A guest's move off its site may be false too. Orbitals are Kohn–Sham ones at the supercell's one k-point, which misses the band edges, and count from that functional's own valence-band top with no correction for the cell's charge, so they aren't transition levels. The nearest atoms needn't all be bonded.", "host_band_edges_on_r²SCAN's_structure_with_the_mean_potentials_aligned": {"r²SCAN": {"valence_band_top_eV": 0.0, "conduction_band_bottom_eV": 2.92}, "HSE06": {"valence_band_top_eV": -0.57, "conduction_band_bottom_eV": 3.2}}, "host_static_permittivity_in_r²SCAN_principal_values": [65.8, 75.7, 85.4], "r²SCAN": {"moments_and_shares": "within VASP's atomic spheres", "nearest_atoms_of_the_replaced_atom_Å": {"O": [1.89, 1.95, 1.96, 2.01, 2.03, 2.12]}, "by_charge": {"+2": {"is_settled": false, "nearest_atoms_Å": {"O": [1.93, 1.98, 1.99, 2.0, 2.15, 2.72]}, "guest_off_its_site_Å": 0.34, "largest_move_of_a_host_atom_Å": 1.89, "the_cell's_moment_μB": 1, "moment_on_the_guest_μB": 0.01, "highest_filled_orbital": {"eV": 0.01, "percent_on_the_guest": 0}, "lowest_empty_orbital": {"eV": 0.64, "percent_on_the_guest": 3}}, "+1": {"is_settled": false, "nearest_atoms_Å": {"O": [1.97, 1.99, 2.0, 2.02, 2.13, 2.68]}, "guest_off_its_site_Å": 0.27, "largest_move_of_a_host_atom_Å": 2.03, "the_cell's_moment_μB": 0, "highest_filled_orbital": {"eV": 0.1, "percent_on_the_guest": 8}, "lowest_empty_orbital": {"eV": 1.07, "percent_on_the_guest": 0}}, "0": {"is_settled": false, "nearest_atoms_Å": {"O": [1.93, 2.0, 2.0, 2.01, 2.11, 2.4]}, "guest_off_its_site_Å": 0.34, "largest_move_of_a_host_atom_Å": 1.77, "the_cell's_moment_μB": 1, "moment_on_the_guest_μB": 0.0, "highest_filled_orbital": {"eV": 0.2, "percent_on_the_guest": 9}, "lowest_empty_orbital": {"eV": 1.08, "percent_on_the_guest": 0}}, "-3": {"is_settled": false, "nearest_atoms_Å": {"O": [1.98, 2.03, 2.05, 2.07, 2.11, 2.4]}, "guest_off_its_site_Å": 0.11, "largest_move_of_a_host_atom_Å": 0.22, "the_cell's_moment_μB": 0, "highest_filled_orbital": {"eV": 0.14, "percent_on_the_guest": 16}, "lowest_empty_orbital": {"eV": 3.29, "percent_on_the_guest": 0}}}}, "HSE06": {"moments_and_shares": "Hirshfeld's and Voronoi's, in our DFT code", "nearest_atoms_of_the_replaced_atom_Å": {"O": [1.88, 1.94, 1.95, 2.01, 2.04, 2.09]}, "by_charge": {"+2": {"is_settled": false, "nearest_atoms_Å": {"O": [1.94, 1.98, 1.99, 2.02, 2.21, 2.72]}, "guest_off_its_site_Å": 0.33, "largest_move_of_a_host_atom_Å": 1.96, "the_cell's_moment_μB": 1, "moment_on_the_guest_μB": 0.01, "highest_filled_orbital": {"eV": -0.05, "percent_on_the_guest": 0}, "lowest_empty_orbital": {"eV": 2.09, "percent_on_the_guest": 1}}, "0": {"is_settled": false, "nearest_atoms_Å": {"O": [1.92, 1.99, 2.02, 2.02, 2.14, 2.36]}, "guest_off_its_site_Å": 0.34, "largest_move_of_a_host_atom_Å": 1.76, "the_cell's_moment_μB": 1, "moment_on_the_guest_μB": 0.0, "highest_filled_orbital": {"eV": 0.08, "percent_on_the_guest": 1}, "lowest_empty_orbital": {"eV": 2.48, "percent_on_the_guest": 0}}, "-3": {"is_settled": false, "nearest_atoms_Å": {"O": [1.99, 2.04, 2.06, 2.09, 2.13, 2.38]}, "guest_off_its_site_Å": 0.11, "largest_move_of_a_host_atom_Å": 0.22, "the_cell's_moment_μB": 0, "highest_filled_orbital": {"eV": 0.06, "percent_on_the_guest": 1}, "lowest_empty_orbital": {"eV": 4.17, "percent_on_the_guest": 0}}}}, "DD-RSH-CAM": {"moments_and_shares": "Hirshfeld's and Voronoi's, in our DFT code", "nearest_atoms_of_the_replaced_atom_Å": {"O": [1.87, 1.94, 1.94, 2.02, 2.04, 2.08]}, "by_charge": {"+3": {"is_settled": false, "nearest_atoms_Å": {"O": [1.93, 1.95, 2.08, 2.16, 2.18, 2.56]}, "guest_off_its_site_Å": 0.3, "largest_move_of_a_host_atom_Å": 1.71, "the_cell's_moment_μB": 0, "highest_filled_orbital": {"eV": 0.09, "percent_on_the_guest": 0}, "lowest_empty_orbital": {"eV": 3.23, "percent_on_the_guest": 1}}, "+2": {"is_settled": false, "nearest_atoms_Å": {"O": [1.95, 1.98, 2.0, 2.03, 2.2, 2.66]}, "guest_off_its_site_Å": 0.32, "largest_move_of_a_host_atom_Å": 2.0, "the_cell's_moment_μB": 1, "moment_on_the_guest_μB": 0.0, "highest_filled_orbital": {"eV": -0.05, "percent_on_the_guest": 0}, "lowest_empty_orbital": {"eV": 3.11, "percent_on_the_guest": 0}}, "0": {"is_settled": false, "nearest_atoms_Å": {"O": [1.92, 1.98, 2.03, 2.03, 2.15, 2.3]}, "guest_off_its_site_Å": 0.34, "largest_move_of_a_host_atom_Å": 1.77, "the_cell's_moment_μB": 1, "moment_on_the_guest_μB": 0.0, "highest_filled_orbital": {"eV": 0.02, "percent_on_the_guest": 0}, "lowest_empty_orbital": {"eV": 3.81, "percent_on_the_guest": 0}}, "-3": {"is_settled": false, "nearest_atoms_Å": {"O": [1.99, 2.05, 2.06, 2.1, 2.13, 2.34]}, "guest_off_its_site_Å": 0.1, "largest_move_of_a_host_atom_Å": 0.23, "the_cell's_moment_μB": 0, "highest_filled_orbital": {"eV": 0.05, "percent_on_the_guest": 0}, "lowest_empty_orbital": {"eV": 4.86, "percent_on_the_guest": 0}}}}}, "structure": {"host": {"relaxed_in": "r²SCAN", "relaxed_by": "our DFT code", "cell": {"a": 25.143, "b": 5.553, "c": 5.558}, "sites": [["Sr", "4a", 0, 0.2478, 0], ["Bi", "8b", 0.1999, 0.2819, 0.0875], ["Ta", "8b", 0.0833, 0.2521, 0.4973], ["O", "4a", 0, 0.2068, 0.4833], ["O", "8b", 0.0675, 0.4914, 0.7453], ["O", "8b", 0.0836, 0.0127, 0.2263], ["O", "8b", 0.1567, 0.317, 0.4776], ["O", "8b", 0.2503, 0.0204, 0.2961]], "starting_structure": "a measured one from the Crystallography Open Database"}, "defect_in_r²SCAN": {"supercell_vectors_Å": [[0.0, 0.0, -11.117], [0.0, 11.105, -5.558], [12.571, -2.776, 0.0]], "the_16_nearest_atoms_from_the_guest_by_charge_Å": {"+2, not settled": [["O", 0.03, 1.37, -1.36], ["O", 0.39, -1.54, -1.19], ["O", -1.95, -0.38, 0.08], ["O", -0.11, 1.33, 1.48], ["O", 0.87, -1.11, 1.62], ["O", 2.07, -0.58, 1.67], ["Sr", -1.75, -0.01, -2.65], ["Sr", -1.78, 2.67, 0.1], ["Sr", -1.79, -2.87, 0.07], ["Sr", -1.84, -0.04, 2.88], ["Ta", 0.38, 2.72, -2.63], ["Ta", 0.34, -2.8, -2.58], ["Ta", 0.26, 2.59, 2.87], ["Ta", -3.91, -0.08, 0.13], ["O", -3.52, 1.36, -1.29], ["O", -1.67, -2.49, 2.64]], "+1, not settled": [["O", -0.01, 1.36, -1.42], ["O", 0.34, -1.52, -1.23], ["O", -0.12, 1.43, 1.39], ["O", -1.99, -0.33, 0.03], ["O", 0.62, -1.17, 1.67], ["O", 1.97, -0.74, 1.66], ["Sr", -1.78, 0.02, -2.69], ["Sr", -1.81, 2.69, 0.04], ["Sr", -1.84, -0.01, 2.79], ["Sr", -1.84, -2.83, 0.02], ["Ta", 0.29, -2.77, -2.63], ["Ta", 0.33, 2.73, -2.68], ["Ta", 0.25, 2.63, 2.8], ["Ta", -3.96, -0.05, 0.07], ["O", -1.76, -2.48, 2.61], ["Bi", 3.26, 0.13, -2.41]], "0, not settled": [["O", -0.02, 1.39, -1.33], ["O", 0.35, -1.49, -1.29], ["O", -1.96, -0.39, 0.07], ["O", -0.08, 1.33, 1.51], ["O", 0.56, -1.37, 1.49], ["O", 1.82, -0.9, 1.28], ["Sr", -1.75, -0.05, -2.62], ["Sr", -1.77, 2.66, 0.13], ["Sr", -1.79, -2.87, 0.09], ["Sr", -1.78, -0.04, 2.89], ["Ta", 0.35, 2.69, -2.64], ["Ta", 0.33, -2.82, -2.6], ["Ta", 0.34, 2.59, 2.86], ["Ta", -3.91, -0.1, 0.13], ["O", -3.51, 1.36, -1.26], ["O", -1.69, -2.51, 2.69]], "-3, not settled": [["O", 1.94, 0.41, -0.08], ["O", -0.15, -1.54, 1.32], ["O", -0.56, 1.38, 1.41], ["O", -0.07, -1.39, -1.53], ["O", -0.52, 1.46, -1.43], ["O", -2.38, -0.31, -0.11], ["Sr", -2.13, -0.03, -2.66], ["Bi", 2.7, 0.15, -2.12], ["Sr", -2.13, -0.05, 2.71], ["Sr", -2.16, 2.68, 0.01], ["Sr", -2.11, -2.75, 0.01], ["Bi", 2.75, 2.43, 0.46], ["Ta", -0.1, 2.68, 2.7], ["Ta", -0.1, 2.71, -2.75], ["Ta", -0.09, -2.79, 2.7], ["Ta", -0.09, -2.79, -2.76]]}}}, "notes": {"on all the methods": ["Charges from +3 to −3 were calculated, in a supercell of 112 atoms whose images lie 11.1 Å apart. There, at one mean-value k-point, away from Γ, VASP relaxed 179 defect structures with PBEsol, and then, with r²SCAN, the best at each charge that the defect held. A relaxation stops, often at its first step in the second functional, once it is predicted to gain under 4 meV more in the first or 8 meV in the second (16 after its first step), and that gain is counted. One that runs out of steps may have up to 50 meV left. The size correction (after Kumagai and Oba) uses a static permittivity of 66 to 85 by axis. Of the structures in PBEsol, 68 began from random distortions, at charges of +3, +2, +1, 0, −1, −2 and −3, and 21 of these came to no usable end. Where PBEsol left other forms near the best there, the lowest few were relaxed in r²SCAN too. Next, eleven in PBEsol began from the best structure of a nearby charge. Last, at +1, 16 in PBEsol began with two of the host's O atoms joined. That stage found no clearly lower state that is counted. Since the first supercell's size can decide between close structures, one more of them, at a charge of +3, was relaxed in r²SCAN in a larger one too. No clearly lower state came of that.", "Only the nearest neighbours are listed, so longer bonds may be left out.", "Every value leaves out spin–orbit coupling, which in r²SCAN narrows the host's gap by 0.02 eV (1%).", "The host was relaxed with its symmetry kept. On a coarser k-mesh that both codes took, VASP's gap with the supercell's PAW files differs from our DFT code's in HSE06 by −0.061 eV (−1.6%), and in DD-RSH-CAM by −0.062 eV (−1.4%). The conduction-band bottom is set by our DFT code's gap, so depths below it from VASP's cells would change by as much against VASP's own.", "DD-RSH-CAM's share of exact exchange comes from the electronic permittivity in r²SCAN, and wasn't made self-consistent. Fitted to the screening in the random-phase approximation on r²SCAN's bands, its inverse range is 1.40 Å⁻¹.", "The search can still miss a lower structure. In 91 settled defects of a random sample, twelve further random starting structures at each charge that they held lowered the least energy at some Fermi level by over 0.1 eV in 11, in r²SCAN's first supercell. The median of those falls was 0.4 eV (17% of the gap), and the largest 1.9 eV. Counting unstable charges too, 27 of 424 states fell by over 0.1 eV. This record's values include no such further random structures.", "To scale any error here, 0.1 eV is 2.7% of this crystal's gap in HSE06. The tests and other runs of ours that the methods' notes cite mostly used earlier builds of the programs."], "on r²SCAN": ["Aligned by the mean electrostatic potential, HSE06's valence-band top lies 0.57 eV below r²SCAN's, and its conduction-band bottom 0.28 eV above r²SCAN's, whose gap is 2.92 eV with the supercell's settings. Unless it is said below, a deep level stays put while those edges move, so its depth changes by that edge's shift.", "With r²SCAN, VASP also relaxed the states that are stable or nearly so in a larger supercell, of 252 atoms whose images lie 15.1 Å apart, and corrected them likewise. That changed their energies by −0.02 eV at +3, +0.08 eV at +2, +0.05 eV at +1, +0.01 eV at 0, −0.02 eV at −1, −0.04 eV at −2, −0.01 eV at −2 with the hole trapped and +0.05 eV at −3. The results include those changes, while the structures and the relaxation that follows a capture are the first cell's. Any other charge takes the change of the nearest one that was repeated without a trapped carrier. Counting from the valence-band top, the first cell alone gave (+2/+1) at 0.85 eV; (+1/0) at 0.95 eV; (0/−3) at 1.19 eV. Not all of that is settled.", "At a charge of −3, it has 6 O at 1.98 to 2.40 Å, where Ta had 6 O at 1.88 to 2.11 Å. At a charge of 0, with one unpaired electron and 79% of the atoms' spin on two O, it has 5 O at 1.93 to 2.11 Å, where Ta had 6 O at 1.88 to 2.11 Å (of which 1 O is now 2.40 Å away), and lies 0.3 Å off the site, and one O atom has moved 1.8 Å off its site, and two O have formed a bond of 1.36 Å. At a charge of +1, it has 5 O at 1.97 to 2.13 Å, where Ta had 6 O at 1.88 to 2.11 Å (of which 1 O is now 2.68 Å away), and lies 0.3 Å off the site, and one O atom has moved 2.0 Å off its site, and two O have formed a bond of 1.42 Å. At a charge of +2, with one unpaired electron and 75% of the atoms' spin on two O, it has 5 O at 1.93 to 2.15 Å, where Ta had 6 O at 1.88 to 2.11 Å (of which 1 O is now 2.72 Å away), and lies 0.3 Å off the site, and one O atom has moved 1.9 Å off its site, and two O have formed a bond of 1.32 Å.", "At a charge of +3 it or the atoms near it can rearrange, but the best such structure that was found misses being stable by 0.05 eV where it comes nearest: it has 6 O at 1.92 to 2.29 Å, where Ta had 6 O at 1.88 to 2.11 Å, and lies 0.3 Å off the site, and one O atom has moved 1.7 Å off its site, and two O have formed a bond of 1.45 Å.", "The following capture's numbers are only for information, and aren't settled, since the energy of one of its two charges isn't. At a charge of 0 the defect can capture an electron from the conduction-band bottom, which frees 2.45 eV. The atoms then rearrange, by 10.8 amu^½ Å in mass-weighted distance, and give 1.14 eV to phonons, so the emission peaks at 1.31 eV. Of that relaxation, 0.29 eV is the correction for the cell's size, mostly for the ions' polarisation beyond it. The motion and its forces are only those within the cell. An atom moves by 1.5 Å or more, even to the nearest copy of the final structure. Any error in HSE06's gap passes into these energies. So this capture's relaxation may include a step from one well to another, which one pair of parabolas doesn't describe, and no phonon energy, Huang–Rhys factor, barrier or width is given. This capture is at the level (0/−1), 1.32 eV above the valence-band top and 2.45 eV below the conduction-band bottom. That isn't among the levels above, since the state at a charge of −1 misses being stable by 0.12 eV where it comes nearest. In that state, it has 6 O at 1.92 to 2.20 Å, where Ta had 6 O at 1.88 to 2.11 Å, and lies 0.3 Å off the site, and one O atom has moved 1.2 Å off its site, and two O have formed a bond of 1.51 Å.", "The closed shell at a charge of −1 came out unstable beside a stable open one, from whose structure it may not have been started. So a lower form or spin of it may have been missed, and its energy and levels aren't settled.", "These numbers aren't settled, and are only for information. The charges that came out stable are +2, +1, 0 and −3. With the Fermi level at the valence-band top, the formation energy came out at 4.92 eV at a charge of −1. Counted from the valence-band top, the runs put the level (0/−3) at 1.20 eV.", "With the Fermi level at the valence-band top, the formation energy is 6.13 eV at a charge of −2. By these runs that charge is never stable.", "O₂ is taken as no richer than at 1000 K and 1 bar, and all else is at 0 K. With the Fermi level less than 1.36 eV below the conduction-band bottom its energy is below zero, so it would form until it had pushed the Fermi level back.", "The charge +1 is stable by only 0.04 eV, which is within this method's error, so it may not be stable at all. In such a compound of Bi and Ta, HSE06's gap may be too wide as well as too narrow, and the levels' depths err with it. The edges' error also passes into the formation energies of charged states, and of those with a shallow or localised carrier.", "The chemical potentials rest on energies at 0 K in r²SCAN, by our DFT code, of the elements, the host and any competing phases, each relaxed within its symmetry and searched for lower magnetic states in small cells. Those phases were picked from lists of known and predicted crystals by earlier calculations and learned potentials' estimates, so one may have been missed. Unmeasured cells that seem to be only the host with a little of the guest weren't counted.", "Between the charges +2 and +1 this Zn's Bader charge changes by only 0.01 e, so the carriers that make that difference probably lie mostly on the host's atoms.", "Between the charges +1 and 0 this Zn's Bader charge changes by only 0.01 e, so the carriers that make that difference probably lie mostly on the host's atoms.", "Between the charges 0 and −3 this Zn's Bader charge changes by only 0.01 e, so the carriers that make that difference probably lie mostly on the host's atoms.", "This Zn has no valence electron left to give once the defect's charge is −3, so at +1 the further holes are on the host's atoms."], "on HSE06": ["Our DFT code then relaxed the perfect cell and ten of the defect's structures in HSE06, on the same lattice. The perfect cell's atoms moved by up to 0.07 Å, which gained 0.29 eV, and the defect's structures were given the same moves beforehand. The valence-band top and the gap of 3.76 eV are HSE06's by our DFT code for the crystal's own cell, whose atoms were relaxed likewise, but on a k-mesh and with its symmetry kept. That narrowed the gap by 0.01 eV.", "The study in r²SCAN has these doubts. The closed shell at a charge of −1 came out unstable beside a stable open one, from whose structure it may not have been started. So a lower form or spin of it may have been missed, and its energy and levels aren't settled. But for a further hole, the hybrid started only from its structures and what those became in the other hybrid, so a level beside a charge of −1 isn't settled here either.", "At each structure's end our DFT code searched for a lower electronic state, with the net spin free. The atoms were held in that search, so it can miss a state that is lower only once they have moved. For the states that count it found none more than 0.03 eV lower.", "At a charge of +3 the defect was also relaxed from the structure and spin that it first had in DD-RSH-CAM, which gave no clearly lower state that it holds tightly. At a charge of +1 the defect was also relaxed from this hybrid's state at a charge of 0, with a further hole put on another O nearby, which gave no clearly lower state with that hole trapped.", "With r²SCAN, VASP also relaxed the states that are stable or nearly so in a larger supercell, of 252 atoms whose images lie 15.1 Å apart, and corrected them likewise. That changed their energies by −0.02 eV at +3, +0.08 eV at +2, +0.05 eV at +1, +0.01 eV at 0, −0.02 eV at −1, −0.01 eV at −2 and +0.05 eV at −3. HSE06 wasn't run in that cell, and its energies at those charges are given the same changes. Any other charge takes the change of the nearest one that was repeated without a trapped carrier. Where its own hole is spread and not trapped, that state takes the change of the one without it.", "As the Fermi level rises through the gap, the defect's charge seems to go from +2 to 0, then −3. (+2/0) lies 0.83 eV above the valence-band top and 2.93 eV below the conduction-band bottom. It takes more than one electron at once (negative U), and there the charge +1 lies 0.18 eV higher. (0/−3) isn't settled, and came out 1.26 eV above the valence-band top and 2.50 eV below the conduction-band bottom. It takes more than one electron at once (negative U), and there the charge −1 lies 0.18 eV higher and −2 lies 0.44 eV higher.", "Counting from the valence-band top, the study from r²SCAN's energies, in HSE06's gap of 3.77 eV on r²SCAN's structure, has (+2/+1) at 0.83 eV; (+1/0) at 0.91 eV; (0/−3) at 1.20 eV. Not all of that study's levels are settled.", "At a charge of −3, it has 6 O at 1.99 to 2.38 Å, where Ta had 6 O at 1.87 to 2.09 Å. At a charge of 0, with one unpaired electron and 89% of the atoms' spin on two O, it has 5 O at 1.92 to 2.14 Å, where Ta had 6 O at 1.87 to 2.09 Å (of which 1 O is now 2.36 Å away), and lies 0.3 Å off the site, and one O atom has moved 1.8 Å off its site, and two O have formed a bond of 1.32 Å. At a charge of +2, with one unpaired electron and 90% of the atoms' spin on two O, it has 5 O at 1.94 to 2.21 Å, where Ta had 6 O at 1.87 to 2.09 Å (of which 1 O is now 2.72 Å away), and lies 0.3 Å off the site, and one O atom has moved 2.0 Å off its site, and two O have formed a bond of 1.29 Å.", "At a charge of −1 it can rearrange, but the best such structure that was found misses being stable by 0.18 eV where it comes nearest: it has 6 O at 1.92 to 2.20 Å, where Ta had 6 O at 1.87 to 2.09 Å, and lies 0.3 Å off the site, and one O atom has moved 1.3 Å off its site, and two O have formed a bond of 1.47 Å.", "The defect's own relaxation in HSE06 gained 0.26 eV at +3, 0.23 eV at +2, 0.19 eV at +1, 0.10 eV at 0, 0.06 eV at −1, 0.12 eV at −2 and 0.04 eV at −3.", "The following capture's numbers are only for information, and aren't settled, since one of its two states isn't counted as stable. At a charge of 0 the defect can capture an electron from the conduction-band bottom, which frees 2.32 eV. The atoms then rearrange, by 11.0 amu^½ Å in mass-weighted distance, and give 1.41 eV to phonons, so the emission peaks at 0.91 eV. Of that relaxation, 0.31 eV is the correction for the cell's size, mostly for the ions' polarisation beyond it. The motion and its forces are only those within the cell. An atom moves by 1.5 Å or more, even to the nearest copy of the final structure. Any error in HSE06's gap passes into these energies. So this capture's relaxation may include a step from one well to another, which one pair of parabolas doesn't describe, and no phonon energy, Huang–Rhys factor, barrier or width is given. This capture is at the level (0/−1), 1.44 eV above the valence-band top and 2.32 eV below the conduction-band bottom. That isn't among the levels above, since the state at a charge of −1 misses being stable by 0.18 eV where it comes nearest. In that state, it has 6 O at 1.92 to 2.20 Å, where Ta had 6 O at 1.87 to 2.09 Å, and lies 0.3 Å off the site, and one O atom has moved 1.3 Å off its site, and two O have formed a bond of 1.47 Å.", "In such a compound of Bi and Ta, HSE06's gap may be too wide as well as too narrow, and the levels' depths err with it.", "The search can miss holes that are trapped on separate anions, and the hybrid was given a further start for them only where its notes say so, on one choice of atoms. So a state with several holes may lie lower than any here, by some tenths of an eV or more, which would move or add levels on the valence band's side."], "on DD-RSH-CAM": ["Our DFT code then relaxed the perfect cell and ten of the defect's structures in DD-RSH-CAM, on the same lattice. The perfect cell's atoms moved by up to 0.13 Å, which gained 1.07 eV, and the defect's structures were given the same moves beforehand. The valence-band top and the gap of 4.43 eV are DD-RSH-CAM's by our DFT code for the crystal's own cell, whose atoms were relaxed likewise, but on a k-mesh and with its symmetry kept. That narrowed the gap by 0.03 eV. DD-RSH-CAM's share of exact exchange falls from 100% at short range to 19% at long range, which is the inverse of the crystal's electronic permittivity, and is half way between at 0.3 Å. Where a band edge is made of d levels whose shell isn't full, DD-RSH-CAM's gap can be far too wide: by 1 to 3 eV in the monoxides from MnO to NiO (Liu et al., 2020, J. Phys.: Condens. Matter 32, 015502). In our tests it is 0.7 eV too wide in TiO₂, whose shell is empty, and in LiCoO₂, whose cobalt has no moment, it is 6.5 eV where HSE06 gives 4.2.", "The study in r²SCAN has these doubts. The closed shell at a charge of −1 came out unstable beside a stable open one, from whose structure it may not have been started. So a lower form or spin of it may have been missed, and its energy and levels aren't settled. But for a further hole, the hybrid started only from its structures and what those became in the other hybrid, so a level beside a charge of −1 isn't settled here either.", "At each structure's end our DFT code searched for a lower electronic state, with the net spin free. The atoms were held in that search, so it can miss a state that is lower only once they have moved. For the states that count it found none more than 0.03 eV lower.", "At a charge of +3 the defect was also relaxed from the structure and spin that it first had in HSE06, which gave no clearly lower state that it holds tightly. At a charge of +1 the defect was also relaxed from this hybrid's state at a charge of 0, with a further hole put on another O nearby, which gave the state that counts, whose gain on relaxing is from there. It takes the larger supercell's change at 0, whatever is said of its own charge.", "With r²SCAN, VASP also relaxed the states that are stable or nearly so in a larger supercell, of 252 atoms whose images lie 15.1 Å apart, and corrected them likewise. That changed their energies by −0.02 eV at +3, +0.08 eV at +2, +0.05 eV at +1, +0.01 eV at 0, −0.02 eV at −1, −0.01 eV at −2 and +0.05 eV at −3. DD-RSH-CAM wasn't run in that cell, and its energies at those charges are given the same changes. Any other charge takes the change of the nearest one that was repeated without a trapped carrier. Where its own hole is spread and not trapped, that state takes the change of the one without it.", "As the Fermi level rises through the gap, the defect's charge seems to go from +3 to +2, then 0, then −3. (+3/+2) lies 0.02 eV above the valence-band top and 4.41 eV below the conduction-band bottom. (+2/0) lies 1.23 eV above the valence-band top and 3.20 eV below the conduction-band bottom. It takes more than one electron at once (negative U), and there the charge +1 lies 0.33 eV higher. (0/−3) isn't settled, and came out 1.75 eV above the valence-band top and 2.69 eV below the conduction-band bottom. It takes more than one electron at once (negative U), and there the charge −1 lies 0.27 eV higher and −2 lies 0.26 eV higher.", "Counting from the valence-band top, the study from r²SCAN's energies, in HSE06's gap of 3.8 eV, has (+2/+1) at 0.83 eV; (+1/0) at 0.91 eV; (0/−3) at 1.20 eV. That puts (+2/+1) 2.94 eV, (+1/0) 2.86 eV and (0/−3) 2.57 eV below HSE06's conduction-band bottom. Not all of that study's levels are settled.", "At a charge of −3, it has 6 O at 1.99 to 2.34 Å, where Ta had 6 O at 1.87 to 2.07 Å. At a charge of 0, with one unpaired electron and 93% of the atoms' spin on two O, it has 6 O at 1.92 to 2.30 Å, where Ta had 6 O at 1.87 to 2.07 Å, and lies 0.3 Å off the site, and one O atom has moved 1.8 Å off its site, and two O have formed a bond of 1.29 Å. At a charge of +2, with one unpaired electron and 94% of the atoms' spin on two O, it has 5 O at 1.95 to 2.20 Å, where Ta had 6 O at 1.87 to 2.07 Å (of which 1 O is now 2.66 Å away), and lies 0.3 Å off the site, and one O atom has moved 2.0 Å off its site, and two O have formed a bond of 1.29 Å. At a charge of +3, it has 5 O at 1.93 to 2.18 Å, where Ta had 6 O at 1.87 to 2.07 Å (of which 1 O is now 2.56 Å away), and lies 0.3 Å off the site, and one O atom has moved 1.7 Å off its site, and two O have formed a bond of 1.40 Å.", "At a charge of −1 it can rearrange, but the best such structure that was found misses being stable by 0.27 eV where it comes nearest: it has 6 O at 1.92 to 2.20 Å, where Ta had 6 O at 1.87 to 2.07 Å, and lies 0.3 Å off the site, and one O atom has moved 1.3 Å off its site, and two O have formed a bond of 1.45 Å.", "The defect's own relaxation in DD-RSH-CAM gained 0.78 eV at +3, 0.57 eV at +2, 1.27 eV at +1, 0.25 eV at 0, 0.16 eV at −1, 0.23 eV at −2 and 0.11 eV at −3.", "The following capture's numbers are only for information, and aren't settled, since one of its two states isn't counted as stable. At a charge of 0 the defect can capture an electron from the conduction-band bottom, which frees 2.42 eV. The atoms then rearrange, by 10.8 amu^½ Å in mass-weighted distance, and give 1.62 eV to phonons, so the emission peaks at 0.79 eV. Of that relaxation, 0.32 eV is the correction for the cell's size, mostly for the ions' polarisation beyond it. The motion and its forces are only those within the cell. An atom moves by 1.5 Å or more, even to the nearest copy of the final structure. Any error in DD-RSH-CAM's gap passes into these energies. So this capture's relaxation may include a step from one well to another, which one pair of parabolas doesn't describe, and no phonon energy, Huang–Rhys factor, barrier or width is given. This capture is at the level (0/−1), 2.02 eV above the valence-band top and 2.42 eV below the conduction-band bottom. That isn't among the levels above, since the state at a charge of −1 misses being stable by 0.27 eV where it comes nearest. In that state, it has 6 O at 1.92 to 2.20 Å, where Ta had 6 O at 1.87 to 2.07 Å, and lies 0.3 Å off the site, and one O atom has moved 1.3 Å off its site, and two O have formed a bond of 1.45 Å.", "That near the valence-band top, and at so high a charge, (+3/+2) may not lie in the gap at all, given the error of the correction for the cell's size.", "In the study in r²SCAN, the last hole at a charge of +3 is bound hardly more deeply, if at all, than one that traps itself in the perfect crystal, which gains 0.61 eV with its self-interaction avoided. So it may belong or pass to the host, and that charge may not be stable.", "The search can miss holes that are trapped on separate anions, and the hybrid was given a further start for them only where its notes say so, on one choice of atoms. So a state with several holes may lie lower than any here, by some tenths of an eV or more, which would move or add levels on the valence band's side.", "This Zn has no valence electron left to give once the defect's charge is −3, so at +3 the further holes are on the host's atoms."]}, "run_times": ["HSE06 single point, with a search for lower states, in our DFT code, 2 runs (112 atoms): 16 to 26 s each on one H200.", "HSE06 relaxation, with a search for lower states, in our DFT code, 4 runs (112 atoms): 28 to 77 s each on one H100.", "HSE06 band edges of the host in our DFT code (28 atoms): 61 s on 16 vCPUs (AMD EPYC).", "HSE06 relaxation of the host's own cell in our DFT code (28 atoms): 318 s on 8 vCPUs (AMD EPYC).", "HSE06 band edges of the host in our DFT code (28 atoms): 111 s on 8 vCPUs (AMD EPYC).", "HSE06 relaxation, with a search for lower states, in our DFT code, 6 runs (112 atoms): 29 to 82 s each on one H200.", "DD-RSH-CAM single point, with a search for lower states, in our DFT code, 2 runs (112 atoms): 19 to 41 s each on one H200.", "DD-RSH-CAM relaxation, with a search for lower states, in our DFT code, 4 runs (112 atoms): 42 to 67 s each on one H100.", "DD-RSH-CAM band edges of the host in our DFT code (28 atoms): 129 s on 16 vCPUs (AMD EPYC).", "DD-RSH-CAM relaxation of the host's own cell in our DFT code (28 atoms): 524 s on 8 vCPUs (AMD EPYC).", "DD-RSH-CAM band edges of the host in our DFT code (28 atoms): 783 s on 8 vCPUs (Intel Xeon).", "DD-RSH-CAM relaxation, with a search for lower states, in our DFT code, 7 runs (112 atoms): 55 to 136 s each on one H200.", "HSE06 relaxation, with a search for lower states, in our DFT code (112 atoms): 7,729 s on 8 vCPUs (Intel Xeon).", "DD-RSH-CAM relaxation, with a search for lower states, in our DFT code (112 atoms): 18,659 s on 8 vCPUs (AMD EPYC).", "HSE06 single point of a reference in our DFT code, 2 runs (1 to 2 atoms): 27 to 28 s each on 8 vCPUs (AMD EPYC).", "r²SCAN single point, with a search for lower states, in our DFT code, 5 runs (112 atoms): 124 to 233 s each on 8 vCPUs (AMD EPYC).", "r²SCAN single point of a reference in our DFT code, 2 runs (1 to 2 atoms): 4 to 6 s each on 8 vCPUs (AMD EPYC).", "G₀W₀ of the host in our DFT code (28 atoms): 226 s on 16 vCPUs (AMD EPYC).", "G₀W₀ of a doped supercell in our DFT code (112 atoms): 268 s on 16 vCPUs (AMD EPYC)."]}